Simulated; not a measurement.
{"material": "HfO2 with Al on 6.25% of the cation sites and compensating vacancies on 1.56% of the O sites, as a (111) film at +1% biaxial strain", "wanted": "its permittivity, stiffness and piezoelectric constants", "series": ["Fluorite oxides with 2 Al on cation sites and 1 anion vacancy, in a cell of 32 formula units, as a (111) film at +1% strain: the host changes", "HfO2 with 2 Al on cation sites and 1 anion vacancy, in a cell of 32 formula units, as a (111) film: the strain changes", "HfO2 with 2 X on cation sites and 1 anion vacancy, in a cell of 32 formula units, as a (111) film at +1% strain: the element X changes"], "method": "Plane-wave PAW DFT in our DFT code, at 0 K, in a neutral periodic cell of 32 formula units, Hf30Al2O63, with a smooth cutoff centred at 570 eV (510 in HSE06). Structures were searched with the learned potential PET-MAD, and relaxed on the forces of r²SCAN+rVV10. The cations are in one fixed quasi-random arrangement. Vacancies and guest anions are on the lowest sites that a search of each stress-free phase found. The search for the tetragonal phase leans against forms in which Hf and Zr lose their eighth bond, so such a form can lie lower. The film is a bulk cell with no surfaces, whose plane is held at this strain from the same composition's stress-free polar phase (positive is tensile). It can stretch and shear out of that plane. The other phases are clamped to that plane, each in the lowest of the orientations that fit it best. One that wasn't found may last in an orientation that fits less well. Values in r²SCAN, PBEsol and LDA are each relaxed again in that functional, on its own lattice. Gaps are between the last filled and the first empty level on four k-points that include Γ, after a search for lower electronic states, and HSE06's are on the r²SCAN+rVV10 structures. Optical permittivities and Born charges are by perturbation theory, on k-points that our DFT code refines. The ions' harmonic response, the stiffness and the Berry phases are by finite differences on the k-point (¼, ¼, ¼).", "definitions": "Permittivities are relative and at fixed strain, stiffnesses are at fixed field, and piezoelectric constants are the proper ones. All are those of one domain, with no part from moving walls, hopping defects or a change of phase. Axes 1, 2 and 3 are x, y and z, which lie along or near each cell's a, b and c. In the polar phase a is the long axis, and c points along the polarisation as counted from the fluorite structure. The tetragonal phase has a cell like the fluorite's, and its fourfold axis is that of its largest shift, which is usually a. d33f is along the normal of the film, with the plane across it clamped. A mean is a third of the trace. Stiffnesses are the slopes of the stress in the strained state, and C13 is that of σ3. The effective polar frequency is that at which one vibration with all the Born charges' strength would give the ions' part of the permittivity. The shifts are means along axis 3, for a field or a strain along it, and linearity is tested only there. Coordinations are Hoppe's effective ones.", "known_errors": ["Mean errors of r²SCAN+rVV10 against measurements at room temperature, with marks that were set beforehand: monoclinic and polar fluorites' static permittivity, 17% on 4 values (mark 25%); bulk yttria-stabilised zirconia's static permittivity, 21% on 4 values (mark 20%) and 44% on 1 change with doping, which misses; doped tetragonal and cubic films' static permittivity, 41% on 6 values (mark 25%), which misses; yttria-stabilised zirconia's optical permittivity, 9% on 1 value (mark 10%).", "For HfO2 and its alloys alone, the sizes were off by these amounts: static permittivity −31 to +145% (8 values).", "For ZrO2 and its alloys alone, the sizes were off by these amounts: static permittivity −11 to +27% (6 values); optical permittivity +9% (1 value).", "Laboratories differ by up to about half on these permittivities. Stiffnesses, piezoelectric constants, strained films and uncompensated vacancies weren't checked against measurements.", "Against denser k-meshes, in one or two doped cells, the semilocal permittivities, stiffnesses and e33 moved by 0.2% at most, and the shears' e by under 2%, but the one k-point splits tetragonal HfO2's two equal principal values by up to 6%.", "In 16 polar cells VASP, along our DFT code's patterns of shifts, differed on average by 2.9% in the ions' part of ε33, 3.7% in e33 and 0.6% in C33.", "In 3 doped hafnias, the standard deviation between two or three quasi-random arrangements was 0 to 2% in the monoclinic phase's mean static permittivity, 1 to 5% in the polar one's, 18 to 39% in the tetragonal one's and 7 to 43% in e33.", "In 5 doped zirconias, the standard deviation between two or three quasi-random arrangements was 0 to 1% in the monoclinic phase's mean static permittivity, 1 to 10% in the polar one's, 2 to 7% in the tetragonal one's and 3 to 32% in e33."], "doubts": ["Some of these results are doubtful; see the notes after them."], "phases": {"polar orthorhombic (Pca2₁)": {"mean_static_permittivity": {"r²SCAN+rVV10": 23.1, "r²SCAN": 24.0, "PBEsol": 24.3, "LDA": 23.2}, "static_permittivity_normal_to_the_film": {"r²SCAN+rVV10": 24.1, "r²SCAN": 24.8, "PBEsol": 25.3, "LDA": 24.3}, "static_permittivity_11_22_33": {"r²SCAN+rVV10": [19.2, 24.3, 25.7], "r²SCAN": [19.6, 25.8, 26.6], "PBEsol": [20.5, 25.8, 26.7], "LDA": [19.7, 24.2, 25.6]}, "mean_optical_permittivity": {"r²SCAN+rVV10": 4.62, "r²SCAN": 4.6, "PBEsol": 5.02, "LDA": 5.05}, "e33_C_per_m2": {"r²SCAN+rVV10": -1.34, "r²SCAN": -1.35, "PBEsol": -1.34, "LDA": -1.44}, "e31_C_per_m2": {"r²SCAN+rVV10": -2.23, "r²SCAN": -2.67, "PBEsol": -2.23, "LDA": -1.75}, "e32_C_per_m2": {"r²SCAN+rVV10": -1.65, "r²SCAN": -1.71, "PBEsol": -1.65, "LDA": -1.53}, "e15_C_per_m2": {"r²SCAN+rVV10": -0.41, "r²SCAN": -0.53, "PBEsol": -0.42, "LDA": -0.34}, "e24_C_per_m2": {"r²SCAN+rVV10": 0.78, "r²SCAN": 0.76, "PBEsol": 0.78, "LDA": 0.84}, "d33f_pm_per_V": {"r²SCAN+rVV10": -1.97, "r²SCAN": -2.04, "PBEsol": -2.17, "LDA": -1.18}, "C11_C22_C33_GPa": {"r²SCAN+rVV10": [314, 386, 402], "r²SCAN": [277, 378, 396], "PBEsol": [305, 368, 382], "LDA": [349, 392, 400]}, "C23_C13_C12_GPa": {"r²SCAN+rVV10": [128, 90, 115], "r²SCAN": [125, 76, 98], "PBEsol": [123, 90, 112], "LDA": [134, 107, 135]}, "C44_C55_C66_GPa": {"r²SCAN+rVV10": [80, 60, 105], "r²SCAN": [80, 48, 97], "PBEsol": [75, 56, 102], "LDA": [76, 64, 111]}, "gap_eV": {"r²SCAN+rVV10": 4.19, "r²SCAN": 4.24, "PBEsol": 3.73, "LDA": 3.71, "HSE06": 5.33}, "lattice_constants_A": {"r²SCAN+rVV10": [5.252, 5.01, 5.04], "r²SCAN": [5.274, 5.021, 5.055], "PBEsol": [5.247, 5.009, 5.038], "LDA": [5.193, 4.97, 4.993]}, "what_explains_them_in_r²SCAN+rVV10": {"angles_deg": [90.9, 90.7, 90.7], "volume_per_cation_site_A3": 33.15, "density_g_per_cm3": 10.045, "by_element": {"Al": {"coordination": 5.1, "bond_A": 1.916, "bader_charge_e": 2.59, "mean_born_charge_e": 3.34, "shift_against_O_pm_per_MV_per_cm": 0.74, "shift_against_O_pm_per_percent_of_strain": -1.34}, "Hf": {"coordination": 6.5, "bond_A": 2.126, "bader_charge_e": 2.73, "mean_born_charge_e": 5.15, "shift_against_O_pm_per_MV_per_cm": 0.9, "shift_against_O_pm_per_percent_of_strain": -0.94}, "O": {"coordination": 3.3, "bond_A": 2.11, "bader_charge_e": -1.38, "mean_born_charge_e": -2.56}}, "mean_stress_in_the_plane_GPa": 2.7, "anions'_mean_polar_shift_A": 0.235, "vacancies'_and_guest_anions'_sites": [{"what": "anion vacancy", "bonded_sites": ["Al", "Hf", "Hf"], "nearest_dopant_A": 2.1}], "effective_polar_frequency_per_cm": 288, "ions'_part_of_the_permittivity_33": {"linear": 21.2, "between fields of ±1 MV/cm": 21.2}, "with_the_ions_clamped": {"e33_C_per_m2": 0.54, "C33_GPa": 452}, "ions'_part_of_e33_C_per_m2": {"linear": -1.88, "between strains of ±0.5%": -1.88}}}, "tetragonal (P4₂/nmc)": {"orientation": "It has its fourfold axis at about 55° to the film's normal.", "mean_static_permittivity": {"r²SCAN+rVV10": 31.1, "r²SCAN": 32.3, "PBEsol": 34.2, "LDA": 33.6}, "static_permittivity_normal_to_the_film": {"r²SCAN+rVV10": 28.9, "r²SCAN": 30.9, "PBEsol": 32.6, "LDA": 31.8}, "static_permittivity's_principal_values": {"r²SCAN+rVV10": [20.1, 33.7, 39.4], "r²SCAN": [20.0, 35.6, 41.5], "PBEsol": [21.8, 37.3, 43.5], "LDA": [21.8, 35.4, 43.5]}, "mean_optical_permittivity": {"r²SCAN+rVV10": 4.61, "r²SCAN": 4.59, "PBEsol": 5.01, "LDA": 5.03}, "gap_eV": {"r²SCAN+rVV10": 4.78, "r²SCAN": 4.84, "PBEsol": 4.22, "LDA": 4.17, "HSE06": 5.94}, "lattice_constants_A": {"r²SCAN+rVV10": [5.215, 5.05, 5.062], "r²SCAN": [5.235, 5.062, 5.073], "PBEsol": [5.209, 5.05, 5.06], "LDA": [5.154, 5.009, 5.018]}, "share_of_Hf_and_Zr_with_eight_bonds_of_those_that_vacancies_allow": {"r²SCAN+rVV10": 0.46, "r²SCAN": 0.46, "PBEsol": 0.46, "LDA": 0.46}, "what_explains_them_in_r²SCAN+rVV10": {"angles_deg": [90.2, 90.9, 90.7], "volume_per_cation_site_A3": 33.32, "density_g_per_cm3": 9.993, "by_element": {"Al": {"coordination": 4.0, "bond_A": 1.803, "bader_charge_e": 2.58, "mean_born_charge_e": 3.09, "shift_against_O_pm_per_MV_per_cm": 1.09}, "Hf": {"coordination": 6.4, "bond_A": 2.129, "bader_charge_e": 2.73, "mean_born_charge_e": 5.17, "shift_against_O_pm_per_MV_per_cm": 1.35}, "O": {"coordination": 3.1, "bond_A": 2.102, "bader_charge_e": -1.38, "mean_born_charge_e": -2.56}}, "mean_stress_in_the_plane_GPa": 3.4, "anions'_mean_tetragonal_shift_along_a_b_c_A": [0.32, 0.02, 0.04], "vacancies'_and_guest_anions'_sites": [{"what": "anion vacancy", "bonded_sites": ["Al", "Hf", "Hf", "Hf"], "nearest_dopant_A": 2.0}], "effective_polar_frequency_per_cm": 239, "ions'_part_of_the_permittivity_33": {"linear": 32.2, "between fields of ±1 MV/cm": 32.1}}}, "monoclinic (P2₁/c)": {"orientation": "It has its long axis (when stress-free) at about 55° to the film's normal, its twofold axis at about 55° to the film's normal and the normal within its acute angle.", "mean_static_permittivity": {"r²SCAN+rVV10": 26.9, "r²SCAN": 25.9, "PBEsol": 28.0}, "static_permittivity_normal_to_the_film": {"r²SCAN+rVV10": 21.0, "r²SCAN": 20.7, "PBEsol": 22.3}, "static_permittivity's_principal_values": {"r²SCAN+rVV10": [16.3, 24.0, 40.5], "r²SCAN": [16.8, 24.3, 36.8], "PBEsol": [17.2, 25.2, 41.6]}, "mean_optical_permittivity": {"r²SCAN+rVV10": 4.45, "r²SCAN": 4.42, "PBEsol": 4.83}, "gap_eV": {"r²SCAN+rVV10": 4.66, "r²SCAN": 4.74, "PBEsol": 4.19, "HSE06": 5.85}, "lattice_constants_A": {"r²SCAN+rVV10": [5.03, 5.157, 5.405], "r²SCAN": [5.039, 5.173, 5.431], "PBEsol": [5.031, 5.157, 5.406]}, "no_value": {"LDA": "It relaxed to a structure nearer to the tetragonal phase. It ended 0.36 Å rms from the pure tetragonal phase, with 1 atom over 0.7 Å from its sites, and 45% of the way to the monoclinic phase."}, "what_explains_them_in_r²SCAN+rVV10": {"angles_deg": [85.4, 89.1, 91.6], "volume_per_cation_site_A3": 34.92, "density_g_per_cm3": 9.536, "by_element": {"Al": {"coordination": 4.7, "bond_A": 1.879, "bader_charge_e": 2.59, "mean_born_charge_e": 3.28, "shift_against_O_pm_per_MV_per_cm": 0.91}, "Hf": {"coordination": 6.0, "bond_A": 2.105, "bader_charge_e": 2.73, "mean_born_charge_e": 5.17, "shift_against_O_pm_per_MV_per_cm": 0.59}, "O": {"coordination": 3.0, "bond_A": 2.09, "bader_charge_e": -1.38, "mean_born_charge_e": -2.57}}, "mean_stress_in_the_plane_GPa": 4.7, "vacancies'_and_guest_anions'_sites": [{"what": "anion vacancy", "bonded_sites": ["Al", "Hf", "Hf"], "nearest_dopant_A": 2.1}], "effective_polar_frequency_per_cm": 259, "ions'_part_of_the_permittivity_33": {"linear": 14.7, "between fields of ±1 MV/cm": 14.7}}}}, "changes": {"from": "HfO2 with Al on 6.25% of the cation sites and compensating vacancies on 1.56% of the O sites, as a (111) film at 0% biaxial strain", "the polar phase's static permittivity normal to the film": {"r²SCAN+rVV10": -0.4, "r²SCAN": 0.6, "PBEsol": -0.7, "LDA": -0.2, "methods_agree_on_the_sign": "no"}, "the polar phase's e33, in C/m²": {"r²SCAN+rVV10": 0.21, "r²SCAN": -0.07, "PBEsol": 0.18, "LDA": -0.08, "methods_agree_on_the_sign": "no"}, "the polar phase's d33 with its plane clamped, in pm/V": {"r²SCAN+rVV10": 1.78, "r²SCAN": 1.02, "PBEsol": 1.63, "LDA": 0.98, "methods_agree_on_the_sign": "yes"}, "the tetragonal phase's static permittivity normal to the film, with its fourfold axis at about 55° to the film's normal": {"r²SCAN+rVV10": -0.4, "r²SCAN": 0.9, "PBEsol": 1.2, "LDA": 1.8, "methods_agree_on_the_sign": "no", "note": "In at least one method the other case's tetragonal cell is far from its pure phase."}, "the monoclinic phase's static permittivity normal to the film, with its long axis (when stress-free) at about 55° to the film's normal, its twofold axis at about 55° to the film's normal and the normal within its acute angle": {"r²SCAN+rVV10": -0.1, "r²SCAN": -0.4, "PBEsol": 0.4, "methods_agree_on_the_sign": "no", "note": "In at least one method the other case's monoclinic cell is far from its pure phase."}}, "r²SCAN+rVV10_structure_of_the_polar_phase": {"cell_A": [[10.504, -0.078, -0.085], [-0.046, 10.019, -0.085], [-0.046, -0.078, 10.081]], "fractional_positions": {"Al": "0.9944 0.9927 0.9875; 0.7822 0.5069 0.7310", "Hf": "0.9858 0.9908 0.5012; 0.0145 0.7619 0.7550; 0.0169 0.7648 0.2406; 0.9748 0.4914 0.9930; 0.9880 0.4945 0.4980; 0.0047 0.2531 0.7482; 0.0163 0.2529 0.2477; 0.7674 0.9919 0.7564; 0.7628 0.9857 0.2610; 0.7349 0.7490 0.9871; 0.7346 0.7569 0.5038; 0.7690 0.4924 0.2548; 0.7225 0.2783 0.9857; 0.7386 0.2662 0.5107; 0.4893 0.9899 0.0027; 0.4850 0.9907 0.5041; 0.5157 0.7514 0.7493; 0.5185 0.7535 0.2490; 0.4732 0.4897 0.0061; 0.4859 0.4906 0.5049; 0.5107 0.2568 0.7473; 0.5220 0.2577 0.2552; 0.2663 0.9914 0.7560; 0.2705 0.9919 0.2521; 0.2366 0.7572 0.0018; 0.2331 0.7585 0.5014; 0.2601 0.4933 0.7508; 0.2642 0.4882 0.2546; 0.2262 0.2509 0.0011; 0.2351 0.2581 0.5029", "O": "0.8670 0.8570 0.8754; 0.8849 0.8604 0.6255; 0.8640 0.8526 0.3730; 0.9000 0.9074 0.1198; 0.9280 0.5956 0.8178; 0.8183 0.5926 0.5701; 0.9363 0.5932 0.3193; 0.8185 0.5965 0.0804; 0.8403 0.3791 0.8629; 0.8891 0.3662 0.6247; 0.8674 0.3567 0.3739; 0.8780 0.3429 0.1162; 0.9191 0.1038 0.8611; 0.8280 0.1033 0.5931; 0.9281 0.0938 0.3289; 0.6148 0.8877 0.8746; 0.6358 0.8980 0.6260; 0.6169 0.8941 0.3758; 0.6479 0.8866 0.1235; 0.6843 0.6454 0.8130; 0.5655 0.6644 0.5675; 0.6831 0.6571 0.3237; 0.5656 0.6585 0.0674; 0.5885 0.3782 0.8893; 0.6440 0.4027 0.6416; 0.6188 0.3936 0.3837; 0.6303 0.3995 0.1306; 0.6754 0.1540 0.8256; 0.5715 0.1635 0.5720; 0.6877 0.1581 0.3306; 0.5962 0.1454 0.0854; 0.3649 0.8559 0.8777; 0.3848 0.8567 0.6285; 0.3666 0.8554 0.3771; 0.3959 0.8584 0.1267; 0.4282 0.5908 0.8254; 0.3177 0.5915 0.5721; 0.4343 0.5877 0.3220; 0.3113 0.5895 0.0780; 0.3463 0.3592 0.8780; 0.3847 0.3594 0.6282; 0.3679 0.3544 0.3793; 0.3831 0.3494 0.1291; 0.4311 0.0939 0.8305; 0.3220 0.0937 0.5782; 0.4374 0.0915 0.3261; 0.3239 0.0912 0.0734; 0.1113 0.9011 0.8867; 0.1347 0.8966 0.6296; 0.1146 0.8952 0.3783; 0.1523 0.8793 0.1350; 0.1795 0.6616 0.8222; 0.0683 0.6622 0.5745; 0.1803 0.6580 0.3223; 0.0610 0.6609 0.0645; 0.0990 0.3879 0.8736; 0.1344 0.3932 0.6246; 0.1175 0.3919 0.3752; 0.1302 0.3888 0.1240; 0.1747 0.1564 0.8205; 0.0697 0.1577 0.5747; 0.1830 0.1575 0.3239; 0.0631 0.1388 0.0768"}}, "notes_on_the_results": {"doubts": ["In every method the tetragonal cell has distorted with the cell's own period, and only 46% of the Hf and Zr that could have eight bonds keep them. That can halve its permittivity.", "In every method the monoclinic cell lies 30 to 33% of the way from the pure phase to the polar phase, so its permittivity can be far from an undistorted one's."]}, "run_times": ["one phase's search with PET-MAD, and its r²SCAN+rVV10 relaxations in our DFT code, 6 runs (95 atoms): 929 to 3,244 s each on 4 vCPUs (AMD EPYC).", "one phase's r²SCAN+rVV10 relaxations in our DFT code as a clamped film, with starts and steps from PET-MAD, 3 runs (95 atoms): 215 to 248 s each on 8 vCPUs (AMD EPYC).", "r²SCAN+rVV10 relaxations and responses to fields and strains, for 3 phases, in our DFT code (95 atoms): 7,358 s on 16 vCPUs (AMD EPYC 9755).", "the phases relaxed again in r²SCAN, in our DFT code, with steps from PET-MAD (95 atoms): 177 s on 8 vCPUs (AMD EPYC).", "r²SCAN relaxations and responses to fields and strains, for 3 phases, in our DFT code (95 atoms): 1,423 s on 16 vCPUs (AMD EPYC).", "the phases relaxed again in PBEsol, in our DFT code, with steps from PET-MAD (95 atoms): 169 s on 8 vCPUs (AMD EPYC).", "PBEsol relaxations and responses to fields and strains, for 3 phases, in our DFT code (95 atoms): 2,733 s on 16 vCPUs (Intel Xeon).", "the phases relaxed again in LDA, in our DFT code, with steps from PET-MAD (95 atoms): 175 s on 8 vCPUs (AMD EPYC).", "LDA relaxations and responses to fields and strains, for 2 phases, in our DFT code (95 atoms): 814 s on 16 vCPUs (AMD EPYC).", "HSE06 single points in our DFT code, with a search for lower electronic states (95 atoms): 1,137 s on 16 vCPUs (Intel Xeon)."]}